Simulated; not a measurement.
{"formula": "FrAuCl4", "space_group": "C2/c", "property": "relaxed structure and formation energy", "method": {"name": "r²SCAN+rVV10", "program": "our DFT code", "known_error": "On compounds with a large volume per atom in our tests, it missed measured formation enthalpies by 0.06 eV per atom and volumes by 1.7% on average."}, "notes": ["The values with spin–orbit coupling rest on a further run, with no atom moved. All the others leave it out. In our tests on six compounds, our DFT code and VASP differed by 0.01 eV per atom on average in the coupling's effect on the formation energy.", "The hull is built from a list of measured and predicted phases of these elements, in the same method. Most of those were relaxed by a learned potential and then loosely by DFT, which in a few left the potential's cell as it was.", "A label such as Cl1 counts that element's sites, in the structure's order.", "The formation energy is relative to bcc Fr (a calculated form, as the solid has never been made), fcc Au and Cl₂ molecules.", "Nearly all the compounds of Fr from which the hull is built are copies of like elements' compounds, so a missing competing phase is likelier than usual.", "Francium has no stable isotope, so this crystal is radioactive.", "In our tests on compounds of Rh, Ir, Pd, Pt or Au with oxygen or a halogen, the gap in r²SCAN+rVV10 was typically 30 to 50% narrower than HSE06's, which may itself be too wide."], "caution": "Some of these results are doubtful; see the notes after them.", "values": {"formation_energy_eV_per_atom": -1.186, "energy_above_hull_meV_per_atom": 0, "band_gap_eV": 2.0, "gap_is_direct": false, "least_direct_gap_eV": 2.08, "density_g_per_cm3": 5.0, "volume_Å3_per_atom": 31.08, "magnetic_order": "none", "formation_energy_with_spin_orbit_eV_per_atom": -1.196, "band_gap_with_spin_orbit_eV": 1.94, "least_direct_gap_with_spin_orbit_eV": 2.04, "dimensions_of_bonding": 3, "is_polar": false, "nearest_neighbours_Å": {"Au–Cl": 2.29, "Fr–Cl": 3.56}, "neighbours": {"Fr": "12 Cl at 3.56 to 3.95 Å", "Au": "4 Cl (2 at 2.29 and 2 at 2.31 Å) [AuCl₄ square]", "Cl1": "1 Au at 2.29 Å and 3 Fr (1 at 3.56, 1 at 3.57 and 1 at 3.63 Å)", "Cl2": "1 Au at 2.31 Å and 3 Fr (1 at 3.79, 1 at 3.87 and 1 at 3.95 Å)"}, "lowest_mixture_of_other_formulas": [{"formula": "FrAuCl3", "space_group": "I4/mmm", "share_of_atoms": 0.667, "formation_energy_eV_per_atom": -1.301, "structure_is_by_analogy": true}, {"formula": "FrCl5", "space_group": "C2/m", "share_of_atoms": 0.2, "formation_energy_eV_per_atom": -0.95, "structure_is_by_analogy": true}, {"formula": "AuCl3", "space_group": "P2_1/c", "share_of_atoms": 0.133, "formation_energy_eV_per_atom": -0.454, "structure_is_from": "the Materials Project"}], "energy_above_that_mixture_meV_per_atom": -68}, "structure": {"cell": {"a": 13.452, "b": 6.272, "c": 9.427, "beta": 110.29}, "sites": [["Fr", "4e", 0, 0.1601, 0.25], ["Au", "4c", 0.25, 0.25, 0], ["Cl", "8f", 0.0764, 0.3452, 0.9461], ["Cl", "8f", 0.2237, 0.0441, 0.6301]], "relaxed_in": "r²SCAN+rVV10", "before_relaxation": {"source": "a guess, made by putting other elements into another crystal's structure, with its cell estimated from like compounds, by learned potentials and a fit to DFT's volumes", "space_group": "C2/c", "cell": {"a": 13.091, "b": 6.315, "c": 10.062, "beta": 104.47}, "sites": [["Fr", "4e", 0, 0.2265, 0.25], ["Au", "4c", 0.25, 0.25, 0], ["Cl", "8f", 0.067, 0.271, 0.9277], ["Cl", "8f", 0.2331, 0.0285, 0.6459]]}}, "notes_on_the_results": {"notes": ["DFT reaches this structure both by itself and after a learned potential has taken the relaxation's first steps. No distortion of lower symmetry was looked for, except any that an order of spins or orbitals brings, so the crystal may be unstable against one.", "The crystal's relaxation moved far from the starting structure.", "Another structure of this formula, one built by analogy with a form of KAuCl₄, in space group P2_1/c, lies 14 meV per atom above the crystal.", "No moments survive from a start with parallel spins.", "The band gap is indirect, from the zone-boundary point k = (1, 0, 0) to the zone-boundary point k = (0.5, 0.5, 0). The least direct gap lies at the zone-boundary point k = (0.5, 0.5, −0.5). Here k is in the reciprocal axes of the conventional cell."]}, "run_times": {"relaxation_and_ground_state": ["The learned potential PET-MAD, first guess at the structure, which DFT may not use (12 atoms): 12 s on 4 vCPUs (AMD EPYC).", "Our DFT code, r²SCAN+rVV10 single point, 3 runs (12 atoms, 30 k-points): from 55 s to 93 s (spin-polarised) on 4 vCPUs (Intel Xeon), summing to 3.9 min.", "Our DFT code, r²SCAN+rVV10 single point (12 atoms, 120 k-points): 23 s on 16 vCPUs (Intel Xeon).", "Our DFT code, r²SCAN+rVV10 relaxation, 2 runs (12 atoms): 24 s (24 k-points, 2 steps) and 3.2 min (30 k-points, 13 steps) on 16 vCPUs (Intel Xeon).", "Our DFT code, r²SCAN+rVV10 relaxation (12 atoms, 16 k-points, 11 steps): 5.9 min on 4 vCPUs (Intel Xeon).", "Our DFT code, r²SCAN+rVV10 single point with band energies, 2 runs (12 atoms, 30 k-points): 19 s (bands at 58 k-points) and 23 s (bands at 79 k-points) on 16 vCPUs (Intel Xeon).", "Our DFT code, r²SCAN+rVV10 single point with band energies (12 atoms, 30 k-points, bands at 15 k-points): 80 s on 4 vCPUs (Intel Xeon).", "Our DFT code, r²SCAN+rVV10+SOC single point with band energies (12 atoms, 30 k-points, bands at 12 k-points): 95 s on 16 vCPUs (Intel Xeon).", "Together these used 2.4 vCPU-hours."]}}